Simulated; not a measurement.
{"formula": "FeIn(AsO4)2", "space_group": "I-4m2", "property": "refractive index and optical absorption", "method": {"name": "r²SCAN+U by independent particles, moved to HSE06's gap, without excitons, local fields, phonons or spin–orbit coupling", "program": "dft", "known_error": "We have no test on magnets, and in our tests on 54 other crystals with direct gaps over 1.2 eV, it missed the refractive index measured below the gap by 3% on average."}, "notes": ["In a magnet one shift for all transitions is crude, and those within an ion's own shell, which colour many such crystals, are missing.", "Spin–orbit coupling, which is left out, may change the gap and this spectrum.", "The onsets share the error of HSE06's gap. In our tests on 44 magnetic insulators of 3d metals, HSE06 missed the measured gap, mostly an edge of absorption, by 0.7 eV on average, and was usually too wide.", "The remaining notes are on the crystal's structure and ground state.", "In our tests on oxides, the gap in r²SCAN with a U missed measured ones by 0.5 eV on average, and was about as often too wide as too narrow.", "r²SCAN+U can choose the wrong magnetic order, or give one to a crystal that really has none."], "caution": "Some of these results are doubtful; see the notes after them.", "structure": {"cell": {"a": 6.682, "c": 6.151}, "sites": [["Fe", "2a", 0, 0, 0], ["In", "2c", 0, 0.5, 0.25], ["As", "2b", 0, 0, 0.5], ["As", "2d", 0, 0.5, 0.75], ["O", "8i", 0.1832, 0, 0.6878], ["O", "8i", 0.3087, 0, 0.0694]], "relaxed_in": "r²SCAN+U (U = 2.5 eV on Fe)", "starting_structure": "a calculated one from the Alexandria database"}, "values": {"refractive_index_at_long_wavelengths": 1.98, "electronic_permittivity": 3.9, "refractive_index_at_589_nm": 2.03, "refractive_index_at_589_nm_by_polarisation": {"across c": 1.99, "along c": 2.12}, "birefringence_at_long_wavelengths": 0.126, "birefringence_at_589_nm": 0.133, "abbe_number": 21, "onset_of_direct_absorption_at_1_per_μm_eV": 4.03, "onset_above_band_gap_eV": 0.13, "onset_of_direct_absorption_at_10_per_μm_eV": 4.14, "direct_absorption_at_589_nm_per_μm": 0, "efficiency_of_an_ideal_solar_cell_0.5_μm_thick_by_direct_absorption_percent": 0.0}, "ground_state": {"method": "r²SCAN+U", "program": "dft", "energy_above_hull_meV_per_atom": 75, "magnetic_order": "antiferromagnetic"}, "notes_on_the_results": {"notes": ["Every transition is moved up by 1.19 eV, which makes the least direct gap 3.91 eV, as in HSE06. That is also its band gap.", "The transition across r²SCAN+U's least direct gap is forbidden or nearly so: its Kane energy 2|p|²/m is under 0.01 eV. The first transition at that point whose mean Kane energy is 1 eV or more lies 1.42 eV higher.", "The polarisations' onsets lie close together: their spread, from where one reaches 1 per μm to where all do, is 0.04 eV.", "Up to 11 eV, the mean ε₂, smoothed, has peaks of 3.4 at 4.4 eV and 2.8 at 9.0 eV.", "The order of its spins splits polarisations that the given structure makes alike, so the spread of the onsets is unsure, and the birefringence may owe something to that order."]}, "run_times": {"this_property": ["HSE06 single point with band energies (24 atoms, 32 k-points, bands at 1 k-point, spin-polarised): 2.0 min on 16 vCPUs (AMD EPYC).", "r²SCAN+U single point with independent-particle optics, 2 runs (24 atoms, 128 k-points, spin-polarised): 53 s (1 k-point for the optics, 46 empty bands) and 14 min (74 empty bands) on 16 vCPUs (AMD EPYC).", "Together these used 4.4 vCPU-hours."]}}